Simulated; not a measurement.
{"material": "amorphous SiO₂/largely crystalline HfO₂ with an oxide layer of 75% Na and 25% Mo", "family": "dipole layers between amorphous silica and largely crystalline hafnia", "design": {"dopant": "Na", "codopant": "Mo", "share": 25}, "added_cations_1e14_per_cm2": {"Mo": 1.81, "Na": 5.44}, "method": "Learned potentials made this structure. NEP89 quenched the two films, and PET-MAD relaxed them, and then, with every mass set to 25 u, melted the middle of the stack at 5000 K, held it at 3200 K for 4.5 ps, cooled it to 1400 K in 9 ps and then to 100 K, and relaxed it. r²SCAN at 500 eV (PAW, Γ point, dipole correction) then relaxed it for up to 12 steps, towards 0.12 eV/Å. Atoms tagged 0 stayed where the potentials put them, and those tagged 2 moved as one body. The undoped stacks' and crystalline oxides' values were calculated beforehand in the DFT code, with the same PAW files. A threshold shift is the vacuum step of a blank, which is the same stack with a layer of HfO₂, less this stack's.", "check_against_measurements": "This method missed its check: for six elements, differences between mean shifts were 0.32 V off, where 0.25 was allowed and predicting no change gives 0.44. That supports a large change's direction, and not its size. The other quantities are unchecked. No measured shift was compared for Mo. No measured shift was compared for Na.", "limits": "There is no silicon channel, gate metal or fixed charge, and the layer was put at the interface by hand. The potentials have no explicit long-range electrostatics. PET-MAD's energies favour large dipoles more than r²SCAN's do, so it probably exaggerates differences between layers. The slab's free faces can set its gap. The melt's height is fixed by an assumed volume for each oxide, which the added thickness mostly repeats.", "note": "This is one small glass. Its step scatters from glass to glass by 0.6 to 1.2 V, depending on the layer, so only the mean of many is a prediction. A state's shares are as the DFT code divides it among the atoms, and another division would give other shares.", "zero_of_the_shifts": "The blank only adds HfO₂ to HfO₂, which should shift nothing, yet its vacuum step lies 0.26 ± 0.05 V from that of the stack with no layer, for an unknown cause. So the zero of these shifts is unsure by about that much, and those from the blank were mostly more negative than the measured ones.", "threshold_shift_of_all_cells_V": {"mean": -1.388, "standard_error": 0.07, "cells": 127, "mean_from_the_stack_with_no_layer": -1.122}, "r2SCAN": {"vacuum_step_hafnia_less_silica_eV": -0.14, "slab_gap_eV": 2.949, "highest_filled_state_shares": {"O": 0.95, "Si": 0.0, "Hf": 0.05, "Na": 0.0, "Mo": 0.0}, "lowest_empty_state_shares": {"O": 0.37, "Si": 0.02, "Hf": 0.01, "Na": 0.01, "Mo": 0.59}, "threshold_shift_V": -0.408, "largest_force_left_eV_per_angstrom": 0.079, "dopants": {"Mo": {"effective_coordination_number": 4.1, "oxygen_bond_angstrom": 1.793, "share_of_its_oxygens_on_Si": 0.33, "share_of_its_oxygens_on_Hf": 0.56}, "Na": {"effective_coordination_number": 4.02, "oxygen_bond_angstrom": 2.366, "share_of_its_oxygens_on_Si": 0.48, "share_of_its_oxygens_on_Hf": 0.6}}, "Si_O_Si_bridges": 42, "oxygens_on_one_Si": 13, "O_O_bonds": 0}, "structure_from_the_learned_potentials": {"cell_angstrom": [10.5, 10.5, 29.0], "elements": "O O Si Si O O O O O Si O O O Si Si Si O O Si O Si O O Si O Si O Si O O O O O O O Si Si O Si O Si Si Si O O O Si Si O Si O O O O Si O O Si O O O O O O Si O O O O O Si O Hf O O O O Hf Hf Hf O O O O O Hf O Hf O Hf O O O O Hf Hf O O Hf O O O Hf Hf Hf O O O O Hf O O Hf O O Hf Hf O O O O O O O O Hf O Hf O O O O Hf O O O Hf Hf O Hf O O Hf O O O Na Na O O Na Mo Na Na Mo O O O O Na O", "tags": "01011100010100111110101100111011011000000010000101000001101110110101001122121222111121212111222212121112122211222112112212211112111212212221121211111111111111111", "positions_angstrom": [[4.548, 9.423, 6.251], [9.865, 3.561, 9.288], [1.286, 8.733, 8.86], [0.408, 2.388, 9.728], [6.802, 8.131, 14.928], [3.854, 1.993, 10.959], [8.358, 1.677, 8.421], [8.595, 7.397, 7.714], [8.01, 4.345, 7.526], [4.695, 5.43, 9.952], [7.079, 8.586, 5.761], [10.208, 1.246, 10.629], [4.397, 6.359, 8.638], [4.321, 5.8, 7.141], [7.584, 9.534, 14.543], [2.499, 2.413, 11.775], [9.091, 8.76, 10.166], [6.756, 4.806, 14.799], [7.486, 6.277, 11.082], [0.946, 1.65, 8.403], [9.317, 7.466, 9.19], [2.76, 8.645, 8.172], [5.973, 1.39, 9.676], [0.202, 6.483, 13.289], [8.089, 6.135, 5.535], [7.242, 4.876, 6.182], [9.008, 9.52, 15.267], [4.638, 2.371, 9.618], [3.4, 5.445, 10.863], [6.336, 0.711, 5.279], [7.792, 9.714, 12.92], [6.042, 6.146, 10.428], [6.229, 2.314, 7.318], [4.047, 7.272, 12.915], [7.618, 5.116, 12.194], [0.662, 1.818, 6.792], [0.393, 9.435, 6.185], [3.767, 2.085, 8.253], [6.037, 2.273, 5.721], [2.039, 2.406, 6.216], [8.977, 3.139, 7.99], [6.831, 1.205, 8.319], [0.665, 0.071, 11.316], [0.237, 0.528, 5.886], [6.647, 10.227, 7.698], [4.456, 2.57, 5.58], [3.451, 2.866, 6.836], [8.858, 8.705, 11.9], [1.895, 8.942, 5.743], [9.789, 4.5, 14.906], [9.952, 2.892, 6.707], [6.951, 3.549, 5.209], [3.434, 4.455, 7.118], [9.718, 8.455, 5.592], [8.378, 7.651, 6.127], [5.122, 3.904, 9.554], [1.549, 3.114, 10.584], [3.227, 8.516, 6.598], [10.1, 9.835, 12.235], [0.636, 4.342, 15.82], [1.792, 0.945, 12.101], [3.613, 6.975, 6.271], [2.389, 7.853, 15.964], [9.705, 7.415, 12.468], [6.135, 9.835, 6.201], [8.726, 6.179, 10.007], [0.512, 7.299, 9.036], [7.434, 7.765, 11.682], [0.296, 9.447, 7.798], [5.799, 5.492, 6.575], [6.55, 4.406, 13.181], [1.388, 9.596, 10.223], [1.639, 0.025, 22.261], [5.474, 8.779, 21.782], [7.939, 7.927, 17.559], [0.27, 0.029, 23.734], [3.941, 4.637, 19.464], [9.476, 1.775, 23.361], [1.638, 7.025, 22.26], [9.476, 8.773, 23.364], [9.961, 4.991, 13.41], [5.233, 9.161, 17.891], [1.687, 0.126, 20.202], [6.202, 5.705, 17.592], [5.519, 7.028, 23.74], [6.979, 2.638, 15.303], [8.33, 0.025, 23.79], [2.018, 5.172, 19.338], [2.751, 1.775, 21.977], [7.283, 1.772, 19.101], [1.573, 3.306, 20.101], [6.78, 0.392, 15.082], [0.271, 7.028, 23.734], [8.33, 3.526, 23.788], [4.223, 8.774, 23.365], [6.887, 7.025, 22.266], [5.198, 2.272, 15.898], [0.223, 5.281, 21.777], [0.897, 8.837, 19.607], [7.999, 1.775, 21.978], [2.535, 9.152, 18.409], [7.041, 0.008, 20.154], [7.207, 6.508, 16.143], [1.638, 3.525, 22.26], [5.76, 5.249, 19.5], [8.33, 7.024, 23.791], [5.519, 0.027, 23.739], [7.999, 5.276, 21.977], [6.913, 2.822, 13.258], [0.442, 1.633, 19.607], [8.001, 8.774, 21.978], [5.519, 3.527, 23.74], [4.223, 5.274, 23.366], [0.15, 7.933, 17.838], [9.126, 3.052, 15.165], [4.224, 1.774, 23.367], [6.714, 8.845, 19.027], [0.052, 5.009, 18.306], [0.224, 8.779, 21.778], [5.473, 5.28, 21.783], [0.769, 10.139, 16.402], [0.27, 3.526, 23.732], [3.078, 3.526, 23.788], [1.566, 6.982, 20.137], [9.22, 2.641, 19.313], [5.49, 0.42, 16.827], [5.425, 1.538, 18.444], [6.888, 0.024, 22.267], [7.561, 0.008, 17.7], [6.797, 3.621, 20.027], [5.06, 4.728, 12.744], [3.078, 0.025, 23.789], [9.786, 3.361, 17.348], [0.223, 1.78, 21.775], [2.752, 8.775, 21.974], [6.655, 7.029, 20.048], [9.475, 5.275, 23.362], [6.887, 3.526, 22.266], [5.472, 1.78, 21.782], [0.816, 6.318, 16.657], [7.76, 2.708, 17.246], [3.078, 7.025, 23.787], [9.324, 9.439, 17.196], [2.751, 5.275, 21.976], [0.389, 6.96, 14.794], [9.968, 10.222, 19.023], [3.943, 2.199, 19.99], [9.188, 4.948, 20.092], [3.14, 5.447, 14.63], [3.642, 10.484, 15.998], [1.207, 5.429, 10.322], [2.353, 9.426, 16.662], [3.016, 3.241, 15.262], [8.34, 1.431, 12.154], [3.386, 5.687, 12.952], [2.654, 3.415, 12.969], [0.693, 2.088, 17.683], [1.545, 6.199, 12.454], [9.0, 5.54, 16.003], [5.562, 8.742, 12.342], [2.439, 5.771, 17.55]]}, "structure_after_r2SCAN": {"cell_angstrom": [10.5, 10.5, 29.0], "elements": "O O Si Si O O O O O Si O O O Si Si Si O O Si O Si O O Si O Si O Si O O O O O O O Si Si O Si O Si Si Si O O O Si Si O Si O O O O Si O O Si O O O O O O Si O O O O O Si O Hf O O O O Hf Hf Hf O O O O O Hf O Hf O Hf O O O O Hf Hf O O Hf O O O Hf Hf Hf O O O O Hf O O Hf O O Hf Hf O O O O O O O O Hf O Hf O O O O Hf O O O Hf Hf O Hf O O Hf O O O Na Na O O Na Mo Na Na Mo O O O O Na O", "tags": "01011100010100111110101100111011011000000010000101000001101110110101001122121222111121212111222212121112122211222112112212211112111212212221121211111111111111111", "positions_angstrom": [[4.548, 9.423, 6.251], [9.868, 3.532, 9.294], [1.286, 8.733, 8.86], [0.409, 2.368, 9.746], [7.33, 7.953, 15.167], [3.895, 2.041, 10.93], [8.358, 1.677, 8.421], [8.595, 7.397, 7.714], [8.01, 4.345, 7.526], [4.801, 5.431, 9.942], [7.079, 8.586, 5.761], [10.257, 1.194, 10.646], [4.397, 6.359, 8.638], [4.321, 5.8, 7.141], [8.15, 9.313, 14.729], [2.546, 2.387, 11.756], [9.103, 8.619, 10.266], [7.166, 4.605, 14.855], [7.598, 6.075, 11.126], [0.946, 1.65, 8.403], [9.319, 7.392, 9.206], [2.76, 8.645, 8.172], [5.976, 1.393, 9.663], [0.464, 6.333, 13.435], [8.089, 6.135, 5.535], [7.242, 4.876, 6.182], [9.628, 9.27, 15.314], [4.674, 2.392, 9.586], [3.603, 5.34, 10.976], [6.336, 0.711, 5.279], [8.09, 9.451, 13.092], [6.158, 6.122, 10.429], [6.229, 2.314, 7.318], [4.338, 6.933, 13.127], [7.684, 4.795, 12.109], [0.662, 1.818, 6.792], [0.393, 9.435, 6.185], [3.767, 2.085, 8.253], [6.037, 2.273, 5.721], [2.039, 2.406, 6.216], [8.977, 3.139, 7.99], [6.831, 1.205, 8.319], [0.746, 0.036, 11.316], [0.237, 0.528, 5.886], [6.647, 10.227, 7.698], [4.456, 2.57, 5.58], [3.451, 2.866, 6.836], [9.059, 8.497, 12.008], [1.895, 8.942, 5.743], [10.187, 4.149, 14.942], [9.952, 2.892, 6.707], [6.951, 3.549, 5.209], [3.434, 4.455, 7.118], [9.718, 8.455, 5.592], [8.378, 7.651, 6.127], [5.192, 3.915, 9.468], [1.55, 3.101, 10.612], [3.227, 8.516, 6.598], [10.255, 9.725, 12.233], [1.106, 3.956, 15.752], [1.866, 0.921, 12.088], [3.613, 6.975, 6.271], [3.112, 7.416, 15.938], [10.038, 7.302, 12.57], [6.135, 9.835, 6.201], [8.79, 6.06, 9.986], [0.512, 7.299, 9.036], [7.682, 7.455, 11.933], [0.296, 9.447, 7.798], [5.799, 5.492, 6.575], [6.789, 4.128, 13.298], [1.458, 9.591, 10.203], [2.468, -0.414, 22.313], [6.303, 8.34, 21.834], [8.724, 7.514, 17.631], [1.1, -0.41, 23.786], [4.713, 4.245, 19.554], [10.305, 1.336, 23.414], [2.468, 6.586, 22.312], [10.305, 8.334, 23.416], [10.199, 4.85, 13.509], [6.019, 8.75, 18.051], [2.463, -0.308, 20.243], [6.853, 5.364, 17.696], [6.348, 6.589, 23.792], [7.446, 2.436, 15.48], [9.16, -0.414, 23.842], [2.79, 4.735, 19.336], [3.58, 1.336, 22.03], [8.071, 1.344, 19.193], [2.375, 2.868, 20.125], [7.415, 0.2, 15.257], [1.101, 6.589, 23.787], [9.16, 3.087, 23.84], [5.052, 8.335, 23.417], [7.717, 6.586, 22.318], [5.735, 1.928, 16.151], [1.053, 4.842, 21.829], [1.709, 8.398, 19.621], [8.828, 1.336, 22.03], [3.318, 8.756, 18.406], [7.886, -0.426, 20.232], [7.802, 6.206, 16.273], [2.468, 3.086, 22.313], [6.536, 4.826, 19.617], [9.159, 6.585, 23.843], [6.348, -0.412, 23.791], [8.829, 4.837, 22.029], [7.166, 2.559, 13.423], [1.234, 1.212, 19.621], [8.831, 8.336, 22.03], [6.349, 3.088, 23.792], [5.052, 4.836, 23.418], [0.987, 7.497, 17.826], [9.592, 2.663, 15.085], [5.053, 1.335, 23.419], [7.529, 8.421, 19.136], [0.818, 4.584, 18.284], [1.054, 8.341, 21.83], [6.302, 4.841, 21.835], [1.513, 9.74, 16.372], [1.1, 3.088, 23.785], [3.908, 3.087, 23.84], [2.389, 6.546, 20.163], [10.004, 2.21, 19.354], [6.203, 0.013, 16.989], [6.194, 1.097, 18.61], [7.717, -0.415, 22.319], [8.335, -0.402, 17.776], [7.602, 3.208, 20.092], [5.23, 4.405, 13.041], [3.908, -0.414, 23.841], [10.475, 2.955, 17.37], [1.053, 1.341, 21.828], [3.581, 8.337, 22.026], [7.504, 6.584, 20.127], [10.304, 4.836, 23.415], [7.716, 3.087, 22.318], [6.302, 1.342, 21.834], [1.654, 5.861, 16.569], [8.425, 2.349, 17.341], [3.907, 6.586, 23.84], [10.106, 9.008, 17.214], [3.58, 4.837, 22.028], [0.72, 6.75, 14.953], [10.769, 9.78, 19.025], [4.717, 1.814, 20.069], [9.989, 4.563, 20.12], [3.103, 5.224, 14.76], [4.422, 9.978, 16.028], [1.39, 5.48, 10.413], [3.074, 8.984, 16.664], [3.492, 2.935, 15.342], [8.617, 1.177, 12.431], [3.572, 5.402, 13.092], [2.763, 3.329, 12.991], [1.423, 1.707, 17.684], [1.797, 6.055, 12.568], [9.442, 5.052, 16.139], [5.968, 8.345, 13.099], [3.234, 5.222, 17.521]]}, "run_times": ["melt and quench of 2 cells with the learned potential PET-MAD, 64 runs (161 atoms): 1,928 to 7,036 s each on 4 vCPUs (AMD EPYC, Intel Xeon).", "r²SCAN relaxation, 127 runs (161 atoms): 103 to 718 s each on 16 vCPUs (AMD EPYC, Intel Xeon).", "HSE06 single point, 4 runs (161 atoms): 745 to 790 s each on 16 vCPUs (AMD EPYC, Intel Xeon)."]}